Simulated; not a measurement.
{"molecule": "ReO2", "what": "The cross section and rate for the ionisation of rhenium dioxide by electrons, with its polarisability, in the gas", "formula": "O2Re", "about": "Each species is calculated as one molecule in vacuum, in its lowest form found. Molecules are chosen to fill series, and some have never been made.", "series": ["The ions of MO2, in the gas", "The ions of ReOₙ, in the gas", "The ions of ReO2Fₙ, in the gas", "The ions of ReO2Clₙ, in the gas"], "method": {"structure": "The lowest form found of the neutral, a quartet, from starts that the learned potential OrbMol-v2 proposed. It was relaxed in ωB97X-D3(BJ), in PySCF.", "cross_section": "The binary-encounter-Bethe (BEB) model of Kim and Rudd (Phys. Rev. A 50, 3954), a formula with no fitted constant, on the binding and kinetic energies of Hartree–Fock orbitals from PySCF 2.15.1. Those are in def2-TZVP. The level with the largest share (95%) of the orbital that ωB97X-D3(BJ)'s ion lacks is moved to ωB97M-V's vertical ionisation energy, as is any that lies above that, and the others keep Hartree–Fock's energies, which are often too deep. The rates depend strongly on those levels, so they're rougher than the peak. It's the total over all the ions that a collision gives, but leaves out excitation followed by autoionisation. Orbitals of like energies are listed together. Atoms beyond Ne have that basis uncontracted, and SBKJC core potentials, after Huo and Kim (Chem. Phys. Lett. 319, 576). Ionisation from those cores is left out.", "on_G₀W₀'s_levels": "The same sum, on ωB97X-D3(BJ)'s orbitals in that basis, with their binding energies from PySCF's G₀W₀ (density-fitted, by analytic continuation), and with no level moved. Each estimates a band of the photoelectron spectrum, without spin–orbit coupling, though beyond about 20 eV a real band often breaks up into satellites. Levels that DFT puts deeper than 40 eV only keep DFT's energies, and are marked so. A level's make-up is Löwdin's, in the free atoms' orbitals. Each spin has levels of its own, which only roughly stand for the ion's multiplets.", "dipole_and_polarisability": "ωB97M-V without its VV10 term, in PySCF, with all electrons in x2c-TZVPPall and diffuse functions. The polarisability is the electronic part alone, from the dipole in small static fields."}, "checks_against_measurements": ["On 1 measured peak cross section of a transition metal's compound, BEB on Hartree–Fock's levels is off by 0.30 Å² (2.0%), but that is too few to judge. BEB on G₀W₀'s levels is off by 9.7%.", "The rates, and the cross sections away from the peak, aren't checked.", "On 23 measured first photoelectron bands of transition metals' compounds (mostly closed shells), G₀W₀ is off by a mean of 0.25 eV (2.6%) and at most 0.7 eV, which passes the limit of 5% that was set beforehand. Their deeper levels aren't checked.", "On 16 measured polarisabilities (of hydrides, halides, three metallocenes and OsO4), ωB97M-V is off by a mean of 0.31 Å³ (3.6%), which passes the limit of 6% that was set beforehand, as do its trends. It had no case like this one, so this counts as unchecked."], "doubts": ["Some of these results are doubtful; see the notes after them."], "vertical_ionisation_energy_eV": {"ωB97M-V": 9.93, "PBE0-D3(BJ)": 9.91, "r²SCAN-D4": 9.8, "B2GP-PLYP-D3(BJ)": 9.82, "CCSD(T)": 9.66}, "Hartree–Fock_orbitals_[binding_eV,kinetic_eV,electrons]": [[10.9, 49.1, 1], [11.0, 40.5, 1, "moved to the ionisation energy"], [12.6, 44.8, 1], [13.4, 64.1, 1], [14.0, 66.2, 1], [14.6, 59.2, 2], [15.5, 52.4, 2], [15.8, 47.0, 1], [16.1, 54.9, 1], [16.5, 59.0, 2], [17.4, 62.7, 1], [17.8, 58.9, 1], [33.2, 82.4, 1], [34.6, 81.1, 2], [35.9, 80.3, 1], [58.4, 54.8, 2], [60.9, 52.3, 1], [64.0, 52.8, 3], [102.5, 40.1, 1], [106.0, 39.4, 1], [560.5, 794.6, 4]], "BEB_cross_section_Å²": {"10 eV": 0.0036, "12 eV": 0.17, "15 eV": 0.607, "20 eV": 1.97, "30 eV": 4.11, "50 eV": 6.03, "70 eV": 6.65, "100 eV": 6.78, "200 eV": 5.8, "500 eV": 3.63, "1000 eV": 2.26}, "its_peak": {"eV": 91, "Å²": 6.8}, "BEB_rate_coefficient_for_Maxwellian_electrons_m³_per_s": {"kT = 2 eV": {"value": 1e-16, "with_the_methods'_highest_and_lowest_ionisation_energies": [1e-16, 1.2e-16]}, "kT = 3 eV": {"value": 9.5e-16, "with_the_methods'_highest_and_lowest_ionisation_energies": [9.5e-16, 1e-15]}, "kT = 5 eV": {"value": 7e-15, "with_the_methods'_highest_and_lowest_ionisation_energies": [7e-15, 7.2e-15]}, "kT = 10 eV": {"value": 4e-14, "with_the_methods'_highest_and_lowest_ionisation_energies": [4e-14, 4.1e-14]}}, "on_G₀W₀'s_levels": {"G₀W₀_levels_[binding_eV,kinetic_eV,electrons,make-up]": [[9.8, 39.9, 1, "33% Re 6s, 29% Re 5d"], [10.4, 54.7, 1, "50% Re 5d, 44% O 2p"], [11.2, 44.0, 1, "50% Re 5d, 24% Re 6s"], [11.9, 67.6, 2, "97% O 2p"], [12.6, 58.2, 2, "85% O 2p"], [13.4, 55.3, 2, "54% O 2p, 44% Re 5d"], [14.1, 52.5, 1, "61% O 2p, 38% Re 5d"], [14.4, 59.6, 1, "62% O 2p, 31% Re 5d"], [14.7, 51.8, 1, "56% O 2p, 43% Re 5d"], [14.9, 60.1, 2, "64% O 2p, 28% Re 5d"], [15.4, 60.4, 1, "60% O 2p, 30% Re 5d"], [28.4, 85.4, 2, "88% O 2s"], [29.7, 79.8, 2, "77% O 2s"], [53.7, 54.3, 2, "99% Re 5p", "DFT's"], [55.8, 53.1, 4, "97% Re 5p", "DFT's"], [93.2, 40.3, 2, "98% Re 5s", "DFT's"], [524.0, 793.9, 4, "100% O 1s", "DFT's"]], "BEB_cross_section_Å²": {"10 eV": 0.0127, "12 eV": 0.243, "15 eV": 1.07, "20 eV": 2.91, "30 eV": 5.32, "50 eV": 7.42, "70 eV": 8.05, "100 eV": 8.09, "200 eV": 6.81, "500 eV": 4.2, "1000 eV": 2.6}, "its_peak": {"eV": 86, "Å²": 8.15}, "BEB_rate_coefficient_for_Maxwellian_electrons_m³_per_s": {"kT = 2 eV": 1.7e-16, "kT = 3 eV": 1.5e-15, "kT = 5 eV": 1e-14, "kT = 10 eV": 5.4e-14}, "agreement": "Its first level, at 9.78 eV, is 1% below ωB97M-V's vertical ionisation energy without its spin–orbit shift. Its peak is 20% above that on Hartree–Fock's levels, and its rate at kT = 3 eV is 55% above theirs."}, "in_ωB97M-V": {"dipole_moment_D": 2.02, "mean_polarisability_Å³": 6.53}, "atoms_in_ωB97X-D3(BJ)_Å": "Re 0.000 0.000 0.000; O -0.678 0.350 1.520; O 0.759 -1.392 -0.615", "notes_on_the_results": {"doubts": ["In the reference determinant of B2GP-PLYP-D3(BJ), ReO2⁺ at the neutral's structure is a mixture of spins (⟨S²⟩ is 2.27, against 2.00 for a pure triplet), which makes B2GP-PLYP-D3(BJ) less sure."]}, "run_times": ["ωB97X-D3(BJ) relaxations of a neutral species, with its vibrations, and its single points in four functionals and with spin–orbit coupling, and its ions at that structure, its Hartree–Fock orbitals and its dipole in small fields, in PySCF (3 atoms): 522 s on 4 vCPUs (AMD EPYC).", "ωB97X-D3(BJ) single points of a neutral and its cation, with the neutral's Hartree–Fock orbitals and G0W0 levels, in PySCF (3 atoms): 24 s on 4 vCPUs (AMD EPYC)."]}